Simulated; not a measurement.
{"formula": "Ti2MnRh3", "space_group": "Cmmm", "property": "orbital make-up of the electronic states", "method": {"name": "r²SCAN, with Löwdin's projections of the states", "program": "our DFT code", "known_error": "In our tests on 61 crystals, our DFT code and VASP agreed within 0.05 eV on a centre and 1 point on a share nine times in ten, but another choice of orbitals often changes a share by 10 to 60% of itself, and typically moves a centre by 0.1 eV, or by 0.3 for an early metal's d and 0.7 for a metal's p."}, "notes": ["Our DFT code projects the states on free atoms' orbitals, made orthogonal by Löwdin's method, and our own script averages over energy, so counts and shares are approximate.", "A shell's centre is the mean energy of the middle 80% of its filled states, over all its element's atoms, and its marks are the means around their 10% and 90% points. Its count includes its share of the bonds, so a formally empty shell has one too.", "Energies are from the Fermi level, and states are counted down to −12 eV, or −17 for Ti 3d. A shell may have gaps between its marks, so its centre is a mean and needn't be a level. Weight in a distant band can pull a mark far out, and the centre too.", "Densities of states are of both spins, and are converged to about 5%, except beside narrow peaks and in dips. Those at the Fermi level are averaged over about 0.1 eV, so beside a steep edge they take in its tail.", "The rest of the states lies in shells that aren't named, such as most elements' outer s, or in no orbital, as between the atoms. Most metals' empty p shells aren't projected on, so their neighbours' counts and shares take in part of that weight.", "The remaining notes are on the crystal's structure and ground state.", "r²SCAN can give a metal moments that are too large, or that the real one lacks, and can choose the wrong order."], "values": {"filled_shells": {"Ti 3d": {"electrons_per_atom": 2.7, "centre_eV": -3.0, "lower_mark_eV": -5.0, "upper_mark_eV": -0.6}, "Mn 3d": {"electrons_per_atom": 5.5, "centre_eV": -3.28, "lower_mark_eV": -5.0, "upper_mark_eV": -1.5}, "Rh 4d": {"electrons_per_atom": 8.4, "centre_eV": -3.42, "lower_mark_eV": -5.0, "upper_mark_eV": -1.7}}, "states_at_the_fermi_level_per_eV_per_atom": 0.5, "mean_states_per_eV_per_atom_in_ranges_from_the_fermi_level": {"−1.5 to 0 eV": 0.49, "−0.3 to 0 eV": 0.42, "0 to 0.3 eV": 0.72, "0 to 1.5 eV": 1.44}, "shares_at_the_fermi_level_percent": {"Ti 3d": 44, "Rh 4d": 32, "Mn 3d": 7, "the rest": 17}, "states_at_the_fermi_level_per_eV_per_atom_of_its_element": {"Ti 3d": 0.65, "Mn 3d": 0.22, "Rh 4d": 0.32}}, "structure": {"cell": {"a": 4.222, "b": 12.599, "c": 3.261}, "sites": [["Ti", "4i", 0, 0.3378, 0], ["Mn", "2a", 0, 0, 0], ["Rh", "2c", 0.5, 0, 0.5], ["Rh", "4j", 0, 0.1701, 0.5]], "relaxed_in": "r²SCAN", "starting_structure": "a calculated one from the Alexandria database"}, "ground_state": {"method": "r²SCAN", "program": "our DFT code", "energy_above_hull_meV_per_atom": 12, "magnetic_order": "ferromagnetic"}, "notes_on_the_results": {"notes": ["Within 1.5 eV of the Fermi level the density of states, per eV and atom and averaged over about 0.1 eV, is highest (1.91) at +0.80 eV. Within 1.5 eV of the Fermi level it is lowest (0.34) at −0.80 eV."]}, "run_times": {"this_property": ["Our DFT code, r²SCAN single point with density of states (6 atoms, 891 k-points, 5,120-point k-mesh for the density of states, spin-polarised): 52 s on 16 vCPUs (AMD EPYC)."]}}